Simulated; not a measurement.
{"formula": "FeO", "space_group": "C2/c", "property": "electronic permittivity and Born charges", "method": {"name": "HSE06 perturbation theory, with the ions held, on the structure from r²SCAN+U (U = 2.5 eV on Fe), in its magnetic order and averaged over that order's domains", "program": "dft", "known_error": "In our tests of HSE06 on 15 magnetic insulators, beside four in which it gave no value or didn't finish, the electronic permittivity was typically 6% from the measured one, and no crystal's mean error was much over 10%, except in two compounds of Eu, whose values were 20 and 51% too high."}, "notes": ["The indices and the reflectance, at normal incidence, hold well below the gap and above the vibrations, and the polarisability is by Clausius and Mossotti's relation. A single permittivity is a mean over directions, and the single index and the reflectance follow from the mean electronic permittivity. The principal indices are listed lowest first, and the birefringence is their spread.", "Tensors have x along a and y in the plane of a and b, and a Born tensor is that of the atom at its site's listed position, with a row for each direction of the field.", "The structure's stability wasn't tested in HSE06.", "The remaining notes are on the crystal's structure and ground state.", "In our tests on oxides, the gap in r²SCAN with a U missed measured ones by 0.5 eV on average, and was about as often too wide as too narrow.", "r²SCAN+U can choose the wrong magnetic order, or give one to a crystal that really has none.", "With a U, an order of the d orbitals can distort a crystal far more than it really does."], "caution": "The crystal's structure or ground state is in some doubt; see the notes after the results.", "structure": {"cell": {"a": 5.416, "b": 3.06, "c": 5.362, "beta": 112.07}, "sites": [["Fe", "4c", 0.25, 0.25, 0], ["O", "4e", 0, 0.2037, 0.25]], "relaxed_in": "r²SCAN+U (U = 2.5 eV on Fe)", "starting_structure": "a calculated one from the Materials Project"}, "values": {"electronic_permittivity": 4.9, "refractive_index": 2.21, "principal_refractive_indices": [2.186, 2.207, 2.246], "birefringence": 0.06, "reflectance_below_the_gap": 0.143, "electronic_polarisability_Å3_per_formula_unit": 2.78, "electronic_permittivity_tensor": [[4.78, 0, -0.04], [0, 4.87, 0], [-0.04, 0, 5.04]], "born_charges_e": [{"site": "Fe", "mean": 2.34, "tensor": [[2.24, 0.16, 0.1], [0.15, 2.43, 0.32], [0.08, 0.34, 2.34]]}, {"site": "O", "mean": -2.34, "tensor": [[-2.24, 0, -0.1], [0, -2.43, 0], [-0.08, 0, -2.34]]}]}, "measured": ["Measured on FeO (Fm-3m): electronic permittivity 11.13 (298 K, IR reflectivity).", "Measured on FeO (rocksalt, Fm-3m): electronic permittivity 9.6 (nonstoichiometric Fe1-xO, infrared).", "Measured on FeO (wüstite, Fm-3m): refractive index 2.32 (at 589 nm)."], "ground_state": {"method": "r²SCAN+U", "program": "dft", "energy_above_hull_meV_per_atom": 10, "magnetic_order": "antiferromagnetic"}, "notes_on_the_results": {"notes": ["The remaining notes are on the crystal's structure and ground state.", "The crystal's relaxation began in space group C2/m with 4 atoms in the primitive cell, and didn't keep that symmetry.", "The lowest calculated mixture of competing phases rests on the fitted energy of Fe, with which that metal's compounds are usually off by 0.1 eV for each of its atoms, and seldom by over 0.3. Alloys and other metal-rich compounds of Fe are left out in r²SCAN+U, and one of them might lower the mixture."]}, "run_times": {"this_property": ["HSE06 single point (8 atoms, 54 k-points, spin-polarised): 5.0 min on 16 vCPUs (AMD EPYC).", "HSE06 DFPT permittivity and Born charges with their ground state (8 atoms, 54 k-points, spin-polarised): 20 min on 16 vCPUs (AMD EPYC).", "Together these used 6.6 vCPU-hours."]}}